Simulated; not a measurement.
{"formula": "SnBr2", "space_group": "P6_3/m", "property": "lattice thermal conductivity", "of": {"temperature_K": 600}, "method": {"name": "the phonons' Boltzmann equation with three-phonon, four-phonon and isotope scattering, and wave-like tunnelling between branches, on forces from r²SCAN+rVV10", "program": "The DFT code, phono3py 4.13 and FourPhonon 1.3, with our own scripts for the force constants", "known_error": "In our tests near 300 K, some in PBEsol, crystals that were too anharmonic for this method or had imaginary modes came out at 0.3 to 4 times the measured value."}, "notes": ["An element's sites are numbered in the order in which the structure lists them.", "Wavevectors q are in the reciprocal axes of the conventional cell.", "The values leave out spin–orbit coupling.", "The remaining notes are on the crystal's structure and ground state.", "The gap of a halide in r²SCAN+rVV10 is typically 25 to 35% too narrow, by our tests."], "caution": "Some of these results are doubtful; see the notes after them.", "values": {"conductivity_W_per_m_K": null}, "structure": {"cell": {"a": 12.351, "c": 4.326}, "sites": [["Sn", "6h", 0.1061, 0.4138, 0.25], ["Br", "6h", 0.2417, 0.2344, 0.25], ["Br", "6h", 0.5177, 0.1358, 0.25]], "relaxed_in": "r²SCAN+rVV10", "starting_structure": "a calculated one from the Materials Project"}, "ground_state": {"method": "r²SCAN+rVV10", "program": "dft", "energy_above_hull_meV_per_atom": 0, "magnetic_order": "none"}, "notes_on_the_results": {"notes": ["The conductivity isn't settled, since in displacements as large as thermal motion's at 600 K the cubic forces are 32.6% of the harmonic ones, and we trust force constants of the lattice at rest only up to 30%. The fitted force constants give no imaginary phonon.", "Its phonons' widths are on average 31.1% of their frequencies, counting none as over 100%, where we trust this perturbation theory only up to 8%. Without four-phonon scattering, whose calculated rates are unsure once they are so high, the mean width would be 20.7%. Much of the heat would pass by tunnelling between modes, which this method overestimates in a crystal of weakly bound layers, chains or molecules. The solution itself came to 0.31 W/(m K), as a mean over directions. That and the figures below may be far off, and count as no values. In our tests, crystals that were too anharmonic mostly came out at 0.4 to 0.9 times their measured conductivities, but CuI at 4 times. The force constants were fitted to the forces in 78 randomly displaced supercells, with Born charges found by perturbation theory with r²SCAN.", "By direction, the solution came to 0.23 W/(m K) in the plane of a and b, and 0.47 along c. The lowest isn't settled, since much of it is tunnelling between modes, which this method overestimates across weakly bound layers or chains.", "The heat capacity is 1.30 MJ/(m³ K). In displacements as large as classical thermal motion's, the cubic forces are 33% of the harmonic ones. The strongest bonds set that figure, which says little of a loosely held atom. Over all the modes, most of which carry little heat, the phonons' widths are on average 31.1% of their frequencies, and would be 20.7% without four-phonon scattering. Four-phonon collisions make 32% of the scattering of those that carry the heat.", "Half of the heat is carried by phonons below 21 cm⁻¹, and nine tenths below 78, in a spectrum that reaches 180. Half is carried by free paths of over 2.2 nm, in modes that hold 0.60% of the heat capacity. Half is carried by phonons that are faster than 1.2 km/s, and half by those that live longer than 2.0 ps. These medians follow whichever modes still carry the heat, so more scattering can raise them.", "By frequency, in steps of 20 cm⁻¹ from zero, the shares of the heat are 46, 27, 12, 5, 4 and 2%, with 5% above 120. By branch, counted from the lowest at each wavevector, the first 6 carry 19, 21, 12, 10, 2 and 4%, and the other 48 together 32%.", "These are the 8 modes with the largest shares of the heat on this mesh of 375 wavevectors, each with its number of equivalent wavevectors, its frequency, speed and lifetime, and their joint share: branch 4 at q = (1/5, 0, 1/15), ×12, 21 cm⁻¹, 2.4 km/s, 2.4 ps, 6.5%; branch 2 at q = (1/5, 0, 0), ×6, 10 cm⁻¹, 1.6 km/s, 8.4 ps, 6.0%; branch 3 at q = (1/5, 0, 0), ×6, 13 cm⁻¹, 1.9 km/s, 5.8 ps, 5.8%; branch 2 at q = (1/5, 0, 1/15), ×12, 12 cm⁻¹, 1.5 km/s, 5.5 ps, 5.5%; branch 1 at q = (1/5, 0, 1/15), ×12, 10 cm⁻¹, 1.1 km/s, 7.6 ps, 4.7%; branch 1 at q = (1/5, 0, 0), ×6, 8 cm⁻¹, 1.1 km/s, 9.7 ps, 3.5%; branch 3 at q = (0, 0, 1/15), ×2, 15 cm⁻¹, 2.8 km/s, 5.0 ps, 3.1%; branch 1 at q = (1/5, 0, 2/15), ×12, 17 cm⁻¹, 1.6 km/s, 3.1 ps, 3.0%. The modes nearest Γ also stand for the longer waves that the mesh misses, so their shares, and those of the lowest frequencies, depend on the mesh. The four-phonon rates are sampled at random, so the lifetime and share of a mode that is scattered mostly that way can be far off.", "It would be 15% higher without four-phonon scattering, the same with one isotope of each element, and the same by relaxation times, which treat every collision as resisting the flow. Tunnelling between modes gives 75% of it, or 0.24 W/(m K), which is left out of the shares of the heat above. Our own correction for the longest sound waves, which phono3py's mesh samples poorly, gives 4% of the conductivity. In grains of 100 nm, whose walls scatter every phonon, it is 0.31 W/(m K), or 100% as much. That includes 0.24 W/(m K) of tunnelling, which was calculated again with the walls' scattering added to the modes' widths. Of the heat in those grains, tunnelling aside, half is carried below 21 cm⁻¹ and nine tenths below 82, and the lowest three branches carry 50%. Tunnelling isn't calculated again for the mean values without four-phonon scattering and with one isotope of each element, but is held at 0.24 W/(m K).", "By the fitted force constants, the lowest optical mode at Γ is 19 cm⁻¹, moving the atoms mostly perpendicular to c, with 71% of its kinetic energy on Sn and 29% on Br (17% on Br1 and 12% on Br2); and the lowest mode of the waves that double the cell, at M, is 13 cm⁻¹, moving the atoms mostly perpendicular to c, with 52% of its kinetic energy on Sn and 48% on Br (26% on Br1 and 22% on Br2). Under 40 cm⁻¹ the fit can be off by tens of cm⁻¹, and can hide a weak instability. A mode can be low because its atoms are heavy, so these shares needn't show which atom is held most loosely.", "At 600 K its phonons are strongly damped. Heat then also shifts their frequencies, which is left out, and can change the value by a third or more.", "A separate calculation of its harmonic spectrum, by frozen waves, found no imaginary mode at its own wavevectors."]}, "run_times": {"this_property": ["Drawing of randomly displaced supercells: 1 s on 4 vCPUs (AMD EPYC).", "r²SCAN+rVV10 single point, 72 runs: from 8 s (72 atoms, 1 k-point) to 60 s (90 atoms, 3 k-points) on 16 vCPUs (AMD EPYC), summing to 15 min.", "r²SCAN+rVV10 single point, 10 runs (54 atoms, 1 k-point): 13 to 18 s each on 4 vCPUs (AMD EPYC), summing to 2.5 min.", "r²SCAN DFPT permittivity and Born charges with their ground state (18 atoms, 63 k-points, further k-points of its own for the field's response): 22 s on 16 vCPUs (AMD EPYC).", "phono3py and FourPhonon, phonon Boltzmann transport with three-phonon scattering and randomly sampled four-phonon processes, after a fit of force constants to given forces (18 atoms, 375 three-phonon q-points): 4.9 min on 16 vCPUs (AMD EPYC).", "Together these used 5.7 vCPU-hours."]}}